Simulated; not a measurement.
{"formula": "SmSbTe", "space_group": "P4/nmm", "property": "optical response and colour of a metal", "method": {"name": "r²SCAN+rVV10", "program": "our DFT code", "known_error": "In our tests on 21 metals, its reflectance near 633 nm missed the measured one by 4 percentage points in the median, but by 19 to 28 in copper, TiN and AuAl₂, and in an earlier test by 38 in VN."}, "notes": ["The spectrum is that of independent particles, without local fields or spin–orbit coupling. The free electrons' damping isn't calculated, but taken as 0.1 eV. The transitions between bands are smeared by 0.1 eV, and their lifetimes, which would smooth peaks and dips, are left out.", "A reflectance is a flat surface's at normal incidence, and the colour is that of its mirror reflection in daylight. They and ε are means over polarisations. The film is free-standing and has that mean ε, and the sunlight is AM1.5G. The sphere is far smaller than the wavelength, and a value for a range is a mean over photon energy. The dip is the lowest clear local minimum from 390 to 750 nm, and its place is only rough.", "The 4f electrons of Sm are held in the core, so every transition from or to them is missing.", "The lowest plasmon is taken as the first energy at which ε₁ rises through zero with an ε₂ under 2, or under 5 if that zero is sharp. The strongest peak of energy loss can lie far higher. Over 8 eV ε₁ often grazes zero, so the plasmon can be many eV wide, and another zero could have counted. Its energy hasn't been tested against measurement.", "The remaining notes are on the crystal's structure and ground state.", "Sm is calculated as trivalent, with its 4f electrons held in the core, so their moment and levels are left out. Its PAW file is pslibrary's, regenerated with an added f projector that was set by agreement with VASP.", "Sm's empty 4f level may really lie below the conduction band, and narrow the gap.", "The ground state's values with spin–orbit coupling are our DFT code's without it, plus the changes that VASP finds in r²SCAN, since our DFT code can't add it with our PAW files that hold 4f electrons in the core."], "structure": {"origin_choice": 2, "cell": {"a": 4.285, "c": 9.423}, "sites": [["Sm", "2c", 0.25, 0.25, 0.2758], ["Sb", "2a", 0.75, 0.25, 0], ["Te", "2c", 0.25, 0.25, 0.6234]], "relaxed_in": "r²SCAN+rVV10", "starting_structure": "a calculated one from the Materials Project"}, "values": {"unscreened_plasma_energy_of_free_electrons_eV": 4.23, "least_unscreened_plasma_energy_over_polarisations_eV": 1.06, "polarisation_of_plasmon_and_onset": "across c", "lowest_plasmon_eV": 16.08, "interband_onset_eV": null, "reflectance_percent": {"450 nm": 41, "550 nm": 29, "633 nm": 36, "650 nm": 38}, "permittivity_at_633_nm": {"ε1": 3.7, "ε2": 6.2}, "dip_in_reflectance": {"wavelength_nm": 560, "reflectance_percent": 28}, "interband_ε2": {"0.5 eV": 7.1, "0.75 eV": 10, "1 eV": 9.2, "1.25 eV": 15, "1.5 eV": 8.8, "2 eV": 5.9, "3 eV": 12, "5 eV": 14}, "colour_CIELAB": {"L*": 63, "a*": 7, "b*": -11, "C*": 13}, "sunlight_absorbed_by_an_opaque_piece_percent": 52, "daylight_through_a_10_nm_film_percent": 52, "width_of_hyperbolic_range_eV": 0.49, "absorption_of_a_small_sphere_in_water_um2_per_um3": {"400 to 700 nm": 14, "700 to 1350 nm": 7.3}, "mean_interband_ε2_from_800_to_2500_nm": 11}, "ground_state": {"method": "r²SCAN+rVV10", "program": "our DFT code", "energy_above_hull_meV_per_atom": 0, "magnetic_order_without_4f_moments": "none"}, "notes_on_the_results": {"notes": ["The free electrons' plasma energy is 4.23 eV (5.1 across c and 1.1 along c). The plasmon is given for light polarised across c, where the crystal conducts best. That polarisation's ε₁ first rises through zero at 2.00 eV, but with an ε₂ of 6.0 that is too damped to count as a plasmon. The lowest zero that is sharp, or has little loss, is the plasmon at 16.08 eV.", "Up to 8 eV, the mean ε₂ of the transitions between bands has local peaks of 15 at 1.2 eV and 14 at 4.9 eV. For light polarised across c, the ε₂ of the transitions between bands is already over 1 at 0.3 eV, the lowest energy that is looked at, so no onset is given. A clear window, in which it stays under 1 just above the plasmon, is looked for only where the plasmon lies under 5 eV.", "At 633 nm, by axis, ε is −0.59 + 6.2i across c and 12 + 6.4i along c.", "Between 0.5 and 5 eV, a small sphere of it in water absorbs with its most prominent peak at 1.84 eV, where its cross-section for each volume is 22 μm² per μm³ and ε is −2.5 + 6.4i for the polarisation that absorbs most. By 5 eV that cross-section has risen further, to 38. The sphere's plasmon needs ε₁ near −3.5 and a small ε₂.", "From 0.49 eV to 0.98 eV the crystal is hyperbolic: ε₁ is negative for one polarisation and positive for another, and in both larger in size than ε₂. The loss matters least at 0.64 eV, where ε is −59 + 23i across c and 9.5 + 3.6i along c. Its lower end is set by the positive ε₁, and just beyond it ε is 6.3 + 6.6i along c. Its upper end is set by the negative ε₁, and just beyond it ε is −14 + 14i across c."]}, "run_times": {"this_property": ["Our DFT code, r²SCAN+rVV10 single point with independent-particle optics (6 atoms, 192 k-points, 58 empty bands): 6.2 min on 4 vCPUs (AMD EPYC)."]}}